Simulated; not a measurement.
{"property": "binding of a point defect to a dislocation", "host": "AlN", "host_structure": "wurtzite", "dislocation": "threading mixed (a+c) dislocation", "burgers_vector": "1/3⟨11-23⟩, 5.87 Å long", "line": "[0001]", "glide_plane": "{1-100}", "form": "a bonding that the learned potential proposed, split or spread over 8 Å", "defect": "Cr in place of Al", "series": ["Substitutes for Al, and its vacancy, at the threading mixed (a+c) dislocation in AlN, by defect", "Cr in place of Al at the dislocations of AlN, by dislocation"], "definition": "The defect's energy in the perfect crystal less that at its best place found at the core, each over the same cell without it, so that a positive value means attraction. The defect is defined by the atoms added and removed, and may take any shape. The main value has the Fermi level at the middle of each method's own gap, and on each side the charge that HSE06 makes stable there, among those found. The cores' own bands keep their filling.", "cell": "A periodic cell of 672 atoms, 10.0 Å long along the line, has two straight dislocations of opposite sign. Each lies 17 Å from the nearest other, and the cell was strained to cancel its mean stress, except along the line. One dislocation takes the defect.", "method": "Plane-wave PAW DFT in our DFT code, at 0 K, with no vibrations or spin–orbit coupling. Every run has a cutoff of 330 eV (the middle of its fade, and below the program's default for many elements) and Gaussian smearing of 0.01 eV. r²SCAN relaxed the structures, at its own lattice. The values in HSE06 and a dielectric-dependent r²SCAN hybrid (23.6% exact exchange, which is 1/ε∞ in r²SCAN) are single points on those. Each supercell's energy follows our DFT code's search for lower electronic states, magnetic ones included. The reference is a perfect supercell of 672 atoms with the same length along the line. Forces are under 0.02 eV/Å, at the k-point (¼, ¼, ¼). Charged cells have Kumagai and Oba's correction, with r²SCAN's static permittivity (a mean of 8.2), and the two cells are aligned by the potential at the atoms farthest from the cores. A charge counts only where our own test finds its carriers bound to the defect, and not spread through the cell or along a core. A carrier that only a hybrid's own relaxation would trap is missed.", "search": "At the core the learned potential PET-OMat made 65 relaxations, from unlike sites and from random leaps. At each charge of the main search another learned potential relaxed 45 starts. DFT relaxed 11 structures: the lowest of those and some sites picked for their strain or bonding, and at other charges its own lowest. The perfect crystal was searched likewise, with 5 in DFT.", "known_errors": "This kind of calculation missed its small check against measurements. In Si, r²SCAN binds neutral O 44% and neutral B 90% more strongly than measured, and neutral Au 53% more weakly, though measurements average over sites. A weaker check of sites, mostly against images of nitride alloys, passed with 9 of 10: in eight cases in GaN, AlN and diamond (four from one experiment) r²SCAN puts the solute on the observed side of the core, as its size alone would, and in GaN it picks the dislocation that gathers more Al, but not the one that gathers more Mg. Binding energies in other hosts, and the charge levels, are unchecked. In 15 repeats, a cell with 1.8 times the atoms changed r²SCAN's binding by 0.025 eV (3%) on average, and by up to 0.08 eV (20%) for a charged dopant in GaAs. In 5, a longer line changed it by 0.016 eV (1%) on average. In 29 random cases, two searches from different seeds, one twice as wide and neither with exchanges of atoms, gave main values within 0.05 eV in 25. For a vacancy and an interstitial in SiC they differed by 0.6 and 0.7 eV (19 and 66%). In 6 cases the energy at some charge differed by over 0.1 eV, so the other charges and the levels are less sure. On 67 bindings in 14 semiconductors, r²SCAN in VASP differed by 0.024 eV (2%) on average, and at most by 0.18 eV (43%), for Cu in InP. That leaves out five in which VASP ended in another spin state, and those in which it gave no value. In 58 tests of r²SCAN, PBEsol and RPBE on small cells, these settings gave forces within 0.5% of those at 600 eV with the default cores.", "charge": {"at_the_core": 0, "in_the_perfect_crystal": 0}, "binding_energy_eV": {"r²SCAN": 1.78, "HSE06": 1.68, "dielectric-dependent r²SCAN hybrid": 1.64}, "by_charge": {"+2": {"r²SCAN at the core": "not calculated", "r²SCAN in the perfect crystal": "4 N at 1.80–1.83 Å, 1.0 μB"}, "+1": {"r²SCAN at the core": "3 N at 1.69–1.99 Å, 2.0 μB", "r²SCAN in the perfect crystal": "4 N at 1.87–1.90 Å, 2.0 μB", "binding_eV": {"r²SCAN": 1.04, "HSE06": 0.97}}, "0": {"r²SCAN at the core": "3 N at 1.83–1.99 Å, 3.0 μB", "r²SCAN in the perfect crystal": "4 N at 1.96–1.98 Å, 3.0 μB", "binding_eV": {"r²SCAN": 1.78, "HSE06": 1.68}}, "−1": {"r²SCAN at the core": "4 N at 1.94–2.41 Å, 4.0 μB", "r²SCAN in the perfect crystal": "4 N at 2.02–2.07 Å, 4.0 μB", "binding_eV": {"r²SCAN": 2.13, "HSE06": 1.99}}, "−2": {"r²SCAN at the core": "not calculated", "r²SCAN in the perfect crystal": "4 N at 2.10–2.15 Å, 5.0 μB"}}, "charge_levels": {"about": "Transitions between the charges that count, in eV above the perfect crystal's valence edge, so with no shallow, hydrogen-like ones. HSE06 has only the charges that r²SCAN makes stable in or near its gap, at the core or in the crystal. The core's are given only within the window in which the clean core stays neutral, as judged by the clean array's bands and by opening or forming a bond to trap two carriers, with like trials of one. Here it's narrowed by a deeper trap, which separate runs found by relaxing a guest's charged form without the guest.", "r²SCAN": {"crystal's_gap": 4.91, "in_the_perfect_crystal": {"+2/+1": 0.0, "+1/0": 2.23, "0/−1": 3.27, "−1/−2": 4.48}, "window": [0.9, 3.23], "at_the_core": {"+1/0": 1.49, "0/−1": 2.91}, "binding_eV_with_the_Fermi_level_at_the_window's_ends": [1.04, 2.09]}, "HSE06": {"crystal's_gap": 5.59, "in_the_perfect_crystal": {"+2/+1": 0.12, "+1/0": 2.47, "0/−1": 3.58, "−1/−2": 5.11}, "window": [1.35, 3.78], "at_the_core": {"+1/0": 1.77, "0/−1": 3.27}, "binding_eV_with_the_Fermi_level_at_the_window's_ends": [0.97, 1.99]}}, "by_place": {"about": "r²SCAN's binding at each unlike place that it relaxed, with the charge 0 there and in the perfect crystal.", "columns": ["x from the core's middle (Å)", "y", "the clean site's volume (% over the crystal's)", "nearest atoms", "binding (eV)"], "rows": [[0.0, 4.1, 6.3, "3 N at 1.83–1.99 Å", 1.78], [-0.1, -3.8, 15.1, "4 N at 1.95–2.28 Å", 1.38], [1.6, 5.0, -8.5, "4 N at 1.84–2.04 Å"], [-2.3, -1.2, 1.9, "4 N at 1.94–2.01 Å", 0.75], [7.6, -8.5, -0.1, "4 N at 1.95–1.98 Å", 0.04, "between the dislocations"]]}, "structures_in_r²SCAN": {"about": "Of the main states. Atoms are given in Å from the guest, with z along the line, and at the core y normal to {1-100}. The crystal's nearest neighbours are 1.89 Å apart. A Löwdin charge depends on its basis, and suits only a comparison of the two places.", "clean_core": {"period_ang": 4.98, "in_4.98_ang_of_line": {"rings_of_3_4_5_or_7_atoms": {"4": 2}, "atoms_without_their_four_usual_neighbours": {"Al bonded to 3 N": 2, "N bonded to 3 Al": 2}}, "shortest_and_longest_bonds_ang": {"Al–N": [1.78, 2.21]}, "least_and_greatest_bond_angle_deg": [82, 145]}, "at_the_core": {"ang_from_the_core's_middle": 4.1, "side": "the extra half-plane's (compressed)", "clean_site's_Voronoi_volume_percent_over_the_crystal's": 6.3, "clean_site's_neighbours": {"N": 3}, "electron's_potential_energy_at_the_clean_site_over_the_far_atoms'_eV": -0.55, "nearest_atoms": "3 N at 1.83–1.99 Å", "ang_off_its_site": 0.26, "host_atoms_that_moved_over_0.3_bonds": 0, "Lowdin_charge_e": 1.2, "moment_added_to_the_cell_muB": 3.0, "guest's_Hirshfeld_moment_muB": 2.63, "atoms": ["Cr 0.00 0.00 0.00", "N -0.20 0.09 1.81", "N -1.56 1.03 -0.28", "N 1.33 1.10 -0.98", "N 0.87 -2.26 0.59", "Al 1.37 0.99 2.10", "Al -1.45 1.00 -2.15", "Al -1.00 -2.29 1.27", "Al 0.85 -2.39 -1.32", "Al 2.84 0.10 -0.76", "Al -2.92 0.12 0.76", "N 2.82 0.15 1.11", "N -0.14 0.08 -3.11", "N -1.03 -2.31 -1.82", "N -2.62 -1.67 0.48", "Al 1.46 2.78 -0.26", "Al -1.52 2.78 0.25", "Al 2.48 -1.63 1.37", "Al 1.41 1.00 -2.83", "Al -1.49 1.02 2.81", "N 2.46 -1.57 -1.72"]}, "in_the_perfect_crystal": {"nearest_atoms": "4 N at 1.96–1.98 Å", "ang_off_its_site": 0.08, "host_atoms_that_moved_over_0.3_bonds": 0, "Lowdin_charge_e": 1.32, "moment_added_to_the_cell_muB": 3.0, "guest's_Hirshfeld_moment_muB": 2.6, "relaxation_volume_from_the_cell's_pressure_ang3": 2.9, "atoms": ["Cr 0.00 0.00 0.00", "N 1.64 -0.93 -0.53", "N 0.06 1.89 -0.53", "N -1.62 -0.99 -0.53", "N 0.02 -0.01 1.98", "N 0.02 -0.01 -2.97", "Al -1.55 -0.93 -2.42", "Al 0.04 1.81 -2.42", "Al 1.59 -0.91 -2.43", "Al -1.53 2.70 0.08", "Al -3.11 -0.02 0.08", "Al -1.53 -0.92 2.56", "Al 0.03 1.79 2.56", "Al 1.58 -0.90 2.55", "Al 1.58 -2.71 0.08", "Al 3.14 0.00 0.08", "Al -1.54 -2.74 0.08", "Al 1.61 2.71 0.08"]}}, "run_times": ["r²SCAN relaxation of the host alone in the dipole's cell, with a search for lower electronic states, in our DFT code (672 atoms): 486 s on 16 vCPUs (AMD EPYC).", "a search of a defect's sites and shapes, with the learned potential PET-OMat, 2 runs (672 atoms): 159 to 215 s each on 16 vCPUs (AMD EPYC, Intel Xeon).", "r²SCAN relaxation of the defect in the dipole's cell, with a search for lower electronic states, in our DFT code, 11 runs (672 atoms): 41 to 64 s each on one H100.", "relaxations with a learned potential, and not DFT, 8 runs (672 atoms): 6 to 15 s each on one shared H100.", "HSE06 single point of the defect in the dipole's cell, with a search for lower electronic states, in our DFT code, 3 runs (672 atoms): 90 to 107 s each on one H100.", "HSE06 single point of the host alone in the dipole's cell, with a search for lower electronic states, in our DFT code (672 atoms): 36 s on one H200.", "r²SCAN relaxation of carriers that the clean core traps, in the dipole's cell, with a search for lower electronic states, in our DFT code, 10 runs (672 atoms): 602 to 3,922 s each on 16 vCPUs (AMD EPYC, Intel Xeon).", "HSE06 single point of carriers that the clean core traps, in the dipole's cell, with a search for lower electronic states, in our DFT code, 2 runs (672 atoms): 37 to 50 s each on one H200.", "r²SCAN relaxation of the host after the guest has left, in the dipole's cell, with a search for lower electronic states, in our DFT code (672 atoms): 1,086 s on 16 vCPUs (Intel Xeon).", "HSE06 single point of carriers that the clean core traps, in the dipole's cell, with a search for lower electronic states, in our DFT code, 4 runs (672 atoms): 1,436 to 2,015 s each on 32 vCPUs (Intel Xeon).", "dielectric-dependent r²SCAN hybrid single point of the defect in the dipole's cell, with a search for lower electronic states, in our DFT code (672 atoms): 124 s on one H100.", "dielectric-dependent r²SCAN hybrid single point of the host alone in the dipole's cell, with a search for lower electronic states, in our DFT code (672 atoms): 53 s on one H200.", "r²SCAN relaxation of the host alone in the perfect supercell, with a search for lower electronic states, in our DFT code (672 atoms): 371 s on 16 vCPUs (AMD EPYC).", "r²SCAN relaxation of the defect in the perfect supercell, with a search for lower electronic states, in our DFT code, 5 runs (672 atoms): 35 to 70 s each on one H100.", "HSE06 single point of the defect in the perfect supercell, with a search for lower electronic states, in our DFT code, 5 runs (672 atoms): 46 to 172 s each on one H100.", "HSE06 single point of the host alone in the perfect supercell, with a search for lower electronic states, in our DFT code (672 atoms): 45 s on one H200.", "dielectric-dependent r²SCAN hybrid single point of the defect in the perfect supercell, with a search for lower electronic states, in our DFT code (672 atoms): 188 s on one H100.", "dielectric-dependent r²SCAN hybrid single point of the host alone in the perfect supercell, with a search for lower electronic states, in our DFT code (672 atoms): 54 s on one H200."]}